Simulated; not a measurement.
{"formula": "Y2SnS4", "space_group": "Fd-3m", "property": "band gap", "method": {"name": "HSE06, without phonons or spin–orbit coupling, but for the values that name the coupling", "program": "dft", "known_error": "In our tests on 150 semiconductors to which it gave 1 to 4 eV, HSE06 missed the measured gap by 0.3 eV on average, and was up to about 1 eV too narrow in ionic ones."}, "notes": ["HSE06's band edges were sought on its k-mesh, at points where the ground state's bands lie at or near their edges, and where its own levels pointed to a narrower gap. So a place that symmetry doesn't fix is usually taken from those bands, and is only rough.", "The change that spin–orbit coupling makes to the gap is from HSE06 made self-consistent with it.", "Coordinates of k are in the reciprocal axes of the conventional cell."], "structure": {"origin_choice": 2, "cell": {"a": 11.499}, "sites": [["Y", "16c", 0, 0, 0], ["Sn", "8b", 0.375, 0.375, 0.375], ["S", "32e", 0.2379, 0.2379, 0.2379]], "relaxed_in": "r²SCAN+rVV10", "starting_structure": "a calculated one from the Alexandria database"}, "values": {"band_gap_eV": 1.95, "gap_type": "indirect", "valence_top_at": "W", "conduction_bottom_at": "Γ", "least_direct_gap_eV": 2.04, "least_direct_gap_at": "near k = (1, 0.24, 0.24)", "band_gap_with_spin_orbit_eV": 1.94, "least_direct_gap_with_spin_orbit_eV": 2.0}, "ground_state": {"method": "r²SCAN+rVV10", "program": "dft", "energy_above_hull_meV_per_atom": 93, "band_gap_eV": 1.47, "band_gap_with_spin_orbit_eV": 1.47, "magnetic_order": "none"}, "run_times": {"this_property": ["HSE06 single point with band energies, 2 runs (14 atoms, bands at 2 k-points): 10 s (2×2×2 k-mesh) and 28 s (4×4×4 k-mesh) on 16 vCPUs (AMD EPYC).", "HSE06+SOC single point with band energies (14 atoms, 2×2×2 k-mesh, bands at 2 k-points): 48 s on 16 vCPUs (AMD EPYC).", "Together these used 23 vCPU-minutes."]}}